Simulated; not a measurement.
{"series": "Crystals of M(C9H23N3)(C2H12B2N)2 (C9H23N3 is CN(C)CCN(C)CCN(C)C; C2H12B2N is [BH3-][N+]([BH3-])(C)C)", "what_changes": "the metal M, or the crystal's form", "about": "These values are gathered from the members' own records, and the series may have further members that aren't given here. A pair of members is compared in the methods that have both. The methods disagree on it if two put it in opposite orders, each by more than any stated margin, and it's otherwise too close to tell if one is within that margin. Signs are counted likewise. A percentage is null where the mean size is within the margin. Agreement between methods doesn't show that they're right.", "quantities": [{"quantity": "the static energy of sublimation, in kJ/mol", "methods_and_checks": ["Plane-wave PAW DFT in VASP 6.6.1, at 520 eV, without spin–orbit coupling. rev-vdW-DF2 relaxed the crystal, with its cell and in its starting symmetry unless a mode at Γ proved clearly unstable, and the free molecule. r²SCAN-D4, r²SCAN+rVV10 and, in all but the dearest crystals, PBE0-D4 are single points on those structures. The compound is taken to stay this crystal and to evaporate whole: melting, other crystal forms, the loss of a ligand and decomposition weren't calculated, so a value doesn't show that it can be sublimed. In a check against measurements, rev-vdW-DF2 met our marks for enthalpies and temperatures, but missed our mark for changes between like compounds. They're mostly halides, carbonyls, cyclopentadienyls and β-diketonates, with no amide or alkoxide. Some vibrations, single points and gases' shapes were redone after its first scores. On 69 measured crystals the enthalpy's mean error was 13% in rev-vdW-DF2, 13% in r²SCAN-D4, 19% in r²SCAN+rVV10 and 11% in PBE0-D4, with biases of +8%, +3%, +17% and +3%. Part of that is the measurements', as two of one compound differ by 13% on average, in the 39 that have several. In rev-vdW-DF2 the change between 92 like pairs was off by 14 kJ/mol (81% of its mean size), with the right sign in 40 of the 53 changes of 10 kJ/mol or more. On 29, the kelvins at which a measured pressure is reached were off by 8%, 12%, 8% and 12%, in that order of methods, and the pressures by a mean 1.0, 1.6, 1.0 and 1.7 powers of ten. For the 16 metal-organics, hypothetical packings included, log10 of the calculated pressure over the measured one averaged +1.2, +1.9, +0.1 and +2.4, and 9 M(acac)3's entropies of sublimation were 12 to 20% too high, which r²SCAN+rVV10's high enthalpies offset. Hypothetical packings were off by 24% in 25 enthalpies and 15% in 6 temperatures, in rev-vdW-DF2. The worst temperature, ZrBr4's, was off by -44%."], "members": [{"member": "Ca(C9H23N3)(C2H12B2N)2 in P2_1/c, hypothetical, packed as its analogue in COD 4329404", "rev-vdW-DF2": 147.9, "r²SCAN-D4": 130.9, "r²SCAN+rVV10": 147.9, "PBE0-D4": 130.1}, {"member": "Sr(C9H23N3)(C2H12B2N)2 in P2_1/c, hypothetical, packed as its analogue in COD 4329404", "rev-vdW-DF2": 151.2, "r²SCAN-D4": 130.7, "r²SCAN+rVV10": 150.9, "PBE0-D4": 124.5}, {"member": "Ba(C9H23N3)(C2H12B2N)2 in P2_1/c, COD 4329404", "rev-vdW-DF2": 155.6, "r²SCAN-D4": 135.2, "r²SCAN+rVV10": 154.7, "PBE0-D4": 130.6}], "agreement": {"margin": 2.0, "all methods": {"on_each_member's_sign": {"agree": 3, "disagree": 0}, "on_each_pair's_order": {"agree": 1, "disagree": 1, "too_close_to_tell": 1}}, "r²SCAN-D4 against rev-vdW-DF2": {"on_each_member's_sign": {"agree": 3, "disagree": 0}, "on_each_pair's_order": {"agree": 2, "disagree": 0, "too_close_to_tell": 1}, "mean_difference": -19.3, "mean_absolute_difference_as_percent_of_the_mean_size": 12.7, "mean_absolute_difference_in_changes_between_members_as_percent_of_their_mean_size": 45.5}, "r²SCAN+rVV10 against rev-vdW-DF2": {"on_each_member's_sign": {"agree": 3, "disagree": 0}, "on_each_pair's_order": {"agree": 3, "disagree": 0}, "mean_difference": -0.4, "mean_absolute_difference_as_percent_of_the_mean_size": 0.3, "mean_absolute_difference_in_changes_between_members_as_percent_of_their_mean_size": 11.7}, "PBE0-D4 against rev-vdW-DF2": {"on_each_member's_sign": {"agree": 3, "disagree": 0}, "on_each_pair's_order": {"agree": 1, "disagree": 1, "too_close_to_tell": 1}, "mean_difference": -23.2, "mean_absolute_difference_as_percent_of_the_mean_size": 15.3, "mean_absolute_difference_in_changes_between_members_as_percent_of_their_mean_size": 115.6}}}]}